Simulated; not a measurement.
{"material": "ZrO2 with Mg on 6.25% of the cation sites and compensating vacancies on 3.12% of the O sites, as a (111) film at 0% biaxial strain", "wanted": "its permittivity, stiffness and piezoelectric constants", "series": ["ZrO2 with n Mg on cation sites and n anion vacancies, in a cell of 32 formula units, as a (111) film at 0% strain: the number n changes", "Fluorite oxides with 2 Mg on cation sites and 2 anion vacancies, in a cell of 32 formula units, as a (111) film at 0% strain: the host changes", "ZrO2 with 2 X on cation sites and 2 anion vacancies, in a cell of 32 formula units, as a (111) film at 0% strain: the element X changes", "ZrO2 with 2 Mg on cation sites and 2 anion vacancies, in a cell of 32 formula units, as a (111) film: the strain changes"], "method": "Plane-wave PAW DFT in our DFT code, at 0 K, in a neutral periodic cell of 32 formula units, Zr30Mg2O62, with a smooth cutoff centred at 570 eV (510 in HSE06). Structures were searched with the learned potential PET-MAD, and relaxed on the forces of r²SCAN+rVV10. The cations are in one fixed quasi-random arrangement. Vacancies and guest anions are on the lowest sites that a search of each stress-free phase found. The search for the tetragonal phase leans against forms in which Hf and Zr lose their eighth bond, so such a form can lie lower. The film is a bulk cell with no surfaces, whose plane is held at this strain from the same composition's stress-free polar phase (positive is tensile). It can stretch and shear out of that plane. The other phases are clamped to that plane, each in the lowest of the orientations that fit it best. One that wasn't found may last in an orientation that fits less well. Values in r²SCAN, PBEsol and LDA are each relaxed again in that functional, on its own lattice. Gaps are between the last filled and the first empty level on four k-points that include Γ, after a search for lower electronic states, and HSE06's are on the r²SCAN+rVV10 structures. Optical permittivities and Born charges are by perturbation theory, on k-points that our DFT code refines. The ions' harmonic response, the stiffness and the Berry phases are by finite differences on the k-point (¼, ¼, ¼).", "definitions": "Permittivities are relative and at fixed strain, stiffnesses are at fixed field, and piezoelectric constants are the proper ones. All are those of one domain, with no part from moving walls, hopping defects or a change of phase. Axes 1, 2 and 3 are x, y and z, which lie along or near each cell's a, b and c. In the polar phase a is the long axis, and c points along the polarisation as counted from the fluorite structure. The tetragonal phase has a cell like the fluorite's, and its fourfold axis is that of its largest shift, which is usually a. d33f is along the normal of the film, with the plane across it clamped. A mean is a third of the trace. Stiffnesses are the slopes of the stress in the strained state, and C13 is that of σ3. The effective polar frequency is that at which one vibration with all the Born charges' strength would give the ions' part of the permittivity. The shifts are means along axis 3, for a field or a strain along it, and linearity is tested only there. Coordinations are Hoppe's effective ones.", "known_errors": ["Mean errors of r²SCAN+rVV10 against measurements at room temperature, with marks that were set beforehand: monoclinic and polar fluorites' static permittivity, 17% on 4 values (mark 25%); bulk yttria-stabilised zirconia's static permittivity, 21% on 4 values (mark 20%) and 44% on 1 change with doping, which misses; doped tetragonal and cubic films' static permittivity, 41% on 6 values (mark 25%), which misses; yttria-stabilised zirconia's optical permittivity, 9% on 1 value (mark 10%).", "For HfO2 and its alloys alone, the sizes were off by these amounts: static permittivity −31 to +145% (8 values).", "For ZrO2 and its alloys alone, the sizes were off by these amounts: static permittivity −11 to +27% (6 values); optical permittivity +9% (1 value).", "Laboratories differ by up to about half on these permittivities. Stiffnesses, piezoelectric constants, strained films and uncompensated vacancies weren't checked against measurements.", "Against denser k-meshes, in one or two doped cells, the semilocal permittivities, stiffnesses and e33 moved by 0.2% at most, and the shears' e by under 2%, but the one k-point splits tetragonal HfO2's two equal principal values by up to 6%.", "In 16 polar cells VASP, along our DFT code's patterns of shifts, differed on average by 2.9% in the ions' part of ε33, 3.7% in e33 and 0.6% in C33.", "In 3 doped hafnias, the standard deviation between two or three quasi-random arrangements was 0 to 2% in the monoclinic phase's mean static permittivity, 1 to 5% in the polar one's, 18 to 39% in the tetragonal one's and 7 to 43% in e33.", "In 5 doped zirconias, the standard deviation between two or three quasi-random arrangements was 0 to 1% in the monoclinic phase's mean static permittivity, 1 to 10% in the polar one's, 2 to 7% in the tetragonal one's and 3 to 32% in e33."], "doubts": ["Some of these results are doubtful; see the notes after them."], "phases": {"polar orthorhombic (Pca2₁)": {"mean_static_permittivity": {"r²SCAN+rVV10": 30.1, "r²SCAN": 28.3, "PBEsol": 28.7}, "static_permittivity_normal_to_the_film": {"r²SCAN+rVV10": 31.4, "r²SCAN": 29.1, "PBEsol": 29.6}, "static_permittivity_11_22_33": {"r²SCAN+rVV10": [20.6, 26.1, 43.6], "r²SCAN": [20.8, 26.6, 37.4], "PBEsol": [21.6, 27.4, 36.9]}, "mean_optical_permittivity": {"r²SCAN+rVV10": 4.89, "r²SCAN": 4.87, "PBEsol": 5.32}, "e33_C_per_m2": {"r²SCAN+rVV10": -0.4, "r²SCAN": -0.53, "PBEsol": -0.68}, "e31_C_per_m2": {"r²SCAN+rVV10": 1.13, "r²SCAN": -0.2, "PBEsol": 0.23}, "e32_C_per_m2": {"r²SCAN+rVV10": -1.67, "r²SCAN": -1.51, "PBEsol": -1.38}, "e15_C_per_m2": {"r²SCAN+rVV10": 0.11, "r²SCAN": 0.01, "PBEsol": 0.06}, "e24_C_per_m2": {"r²SCAN+rVV10": 1.01, "r²SCAN": 0.88, "PBEsol": 0.93}, "d33f_pm_per_V": {"r²SCAN+rVV10": 2.78, "r²SCAN": 1.42, "PBEsol": 1.69}, "C11_C22_C33_GPa": {"r²SCAN+rVV10": [311, 379, 382], "r²SCAN": [315, 375, 382], "PBEsol": [317, 363, 368]}, "C23_C13_C12_GPa": {"r²SCAN+rVV10": [133, 94, 144], "r²SCAN": [130, 93, 133], "PBEsol": [129, 100, 140]}, "C44_C55_C66_GPa": {"r²SCAN+rVV10": [62, 66, 90], "r²SCAN": [66, 64, 89], "PBEsol": [62, 65, 88]}, "gap_eV": {"r²SCAN+rVV10": 4.17, "r²SCAN": 4.19, "PBEsol": 3.69, "HSE06": 5.27}, "lattice_constants_A": {"r²SCAN+rVV10": [5.235, 5.046, 5.101], "r²SCAN": [5.25, 5.057, 5.115], "PBEsol": [5.221, 5.036, 5.091]}, "no_value": {"LDA": "Its stress-free polar phase wasn't found, so the film has no plane."}, "what_explains_them_in_r²SCAN+rVV10": {"angles_deg": [90.2, 90.0, 90.3], "volume_per_cation_site_A3": 33.68, "density_g_per_cm3": 5.819, "by_element": {"Mg": {"coordination": 5.4, "bond_A": 2.088, "bader_charge_e": 1.77, "mean_born_charge_e": 2.28, "shift_against_O_pm_per_MV_per_cm": 2.96, "shift_against_O_pm_per_percent_of_strain": -0.38}, "Zr": {"coordination": 6.6, "bond_A": 2.136, "bader_charge_e": 2.68, "mean_born_charge_e": 5.3, "shift_against_O_pm_per_MV_per_cm": 3.34, "shift_against_O_pm_per_percent_of_strain": -0.45}, "O": {"coordination": 3.4, "bond_A": 2.134, "bader_charge_e": -1.36, "mean_born_charge_e": -2.64}}, "mean_stress_in_the_plane_GPa": -1.3, "anions'_mean_polar_shift_A": 0.233, "vacancies'_and_guest_anions'_sites": [{"what": "anion vacancy", "bonded_sites": ["Mg", "Zr", "Zr"], "nearest_dopant_A": 2.2, "nearest_vacancy_A": 3.0}, {"what": "anion vacancy", "bonded_sites": ["Mg", "Zr", "Zr"], "nearest_dopant_A": 2.0, "nearest_vacancy_A": 3.0}], "effective_polar_frequency_per_cm": 266, "ions'_part_of_the_permittivity_33": {"linear": 38.7, "between fields of ±1 MV/cm": 70.7}, "with_the_ions_clamped": {"e33_C_per_m2": 0.53, "C33_GPa": 431}, "ions'_part_of_e33_C_per_m2": {"linear": -0.93, "between strains of ±0.5%": -0.92}}}, "tetragonal (P4₂/nmc)": {"orientation": "It has its fourfold axis at about 55° to the film's normal.", "mean_static_permittivity": {"r²SCAN+rVV10": 38.1, "r²SCAN": 38.4, "PBEsol": 41.0}, "static_permittivity_normal_to_the_film": {"r²SCAN+rVV10": 37.5, "r²SCAN": 38.5, "PBEsol": 40.7}, "static_permittivity's_principal_values": {"r²SCAN+rVV10": [20.6, 44.6, 49.2], "r²SCAN": [20.7, 42.8, 51.6], "PBEsol": [22.0, 46.6, 54.4]}, "mean_optical_permittivity": {"r²SCAN+rVV10": 4.94, "r²SCAN": 4.91, "PBEsol": 5.38}, "gap_eV": {"r²SCAN+rVV10": 4.47, "r²SCAN": 4.49, "PBEsol": 3.98, "HSE06": 5.61}, "lattice_constants_A": {"r²SCAN+rVV10": [5.18, 5.077, 5.079], "r²SCAN": [5.197, 5.089, 5.09], "PBEsol": [5.164, 5.067, 5.069]}, "share_of_Hf_and_Zr_with_eight_bonds_of_those_that_vacancies_allow": {"r²SCAN+rVV10": 0.89, "r²SCAN": 0.8, "PBEsol": 0.8}, "no_value": {"LDA": "Its stress-free polar phase wasn't found, so the film has no plane."}, "what_explains_them_in_r²SCAN+rVV10": {"angles_deg": [90.1, 90.9, 90.6], "volume_per_cation_site_A3": 33.39, "density_g_per_cm3": 5.87, "by_element": {"Mg": {"coordination": 4.9, "bond_A": 2.064, "bader_charge_e": 1.77, "mean_born_charge_e": 2.27, "shift_against_O_pm_per_MV_per_cm": 1.72}, "Zr": {"coordination": 6.6, "bond_A": 2.15, "bader_charge_e": 2.69, "mean_born_charge_e": 5.34, "shift_against_O_pm_per_MV_per_cm": 1.72}, "O": {"coordination": 3.4, "bond_A": 2.147, "bader_charge_e": -1.36, "mean_born_charge_e": -2.66}}, "mean_stress_in_the_plane_GPa": 0.2, "anions'_mean_tetragonal_shift_along_a_b_c_A": [0.24, 0.0, 0.02], "vacancies'_and_guest_anions'_sites": [{"what": "anion vacancy", "bonded_sites": ["Mg", "Zr", "Zr", "Zr"], "nearest_dopant_A": 2.1, "nearest_vacancy_A": 5.7}, {"what": "anion vacancy", "bonded_sites": ["Mg", "Zr", "Zr", "Zr"], "nearest_dopant_A": 2.1, "nearest_vacancy_A": 5.7}], "effective_polar_frequency_per_cm": 233, "ions'_part_of_the_permittivity_33": {"linear": 41.6, "between fields of ±1 MV/cm": 41.7}}}, "monoclinic (P2₁/c)": {"not_found": "It relaxed to a structure nearer to the tetragonal phase. It ended 0.20 Å rms from the pure tetragonal phase, with 0 atoms over 0.7 Å from its sites, and 9% of the way to the antipolar phase."}}, "r²SCAN+rVV10_structure_of_the_polar_phase": {"cell_A": [[10.469, -0.043, 0.01], [-0.008, 10.091, 0.01], [-0.008, -0.043, 10.203]], "fractional_positions": {"Mg": "0.9793 0.0018 0.9848; 0.7709 0.4599 0.7601", "Zr": "0.9807 0.9921 0.5049; 0.0086 0.7587 0.7624; 0.0104 0.7602 0.2497; 0.9816 0.4912 0.9966; 0.0033 0.4845 0.4918; 0.0144 0.2593 0.7469; 0.0173 0.2483 0.2383; 0.7645 0.9894 0.7501; 0.7697 0.0020 0.2433; 0.7516 0.7646 0.0124; 0.7242 0.7775 0.4882; 0.7674 0.4926 0.2577; 0.7374 0.2593 0.0047; 0.7377 0.2621 0.5021; 0.4905 0.9915 0.9928; 0.4785 0.9989 0.4994; 0.4971 0.7599 0.7369; 0.5111 0.7546 0.2437; 0.4890 0.4888 0.0051; 0.4920 0.4915 0.5087; 0.5185 0.2608 0.7528; 0.5169 0.2597 0.2533; 0.2565 0.9911 0.7572; 0.2660 0.9905 0.2456; 0.2328 0.7597 0.0035; 0.2258 0.7590 0.5030; 0.2680 0.4908 0.7545; 0.2675 0.4906 0.2508; 0.2323 0.2547 0.0008; 0.2381 0.2544 0.4972", "O": "0.8623 0.8624 0.8755; 0.8722 0.8404 0.6227; 0.8609 0.8665 0.3723; 0.8875 0.8598 0.1266; 0.8920 0.6045 0.8363; 0.9138 0.6084 0.3595; 0.8272 0.6002 0.0951; 0.8735 0.3413 0.8777; 0.8894 0.3800 0.6216; 0.8694 0.3583 0.3742; 0.8858 0.3643 0.1265; 0.9334 0.0869 0.7971; 0.8109 0.0880 0.5692; 0.9349 0.0935 0.3274; 0.8247 0.1006 0.0768; 0.6176 0.8560 0.8672; 0.6214 0.9000 0.6192; 0.6096 0.8951 0.3705; 0.6400 0.8965 0.1197; 0.6041 0.6461 0.5963; 0.6739 0.6587 0.3290; 0.5802 0.6553 0.0700; 0.6195 0.3941 0.8802; 0.6405 0.3892 0.6304; 0.6186 0.3971 0.3804; 0.6360 0.3941 0.1311; 0.6761 0.1462 0.8334; 0.5644 0.1632 0.5703; 0.6840 0.1639 0.3233; 0.5681 0.1570 0.0765; 0.3617 0.8544 0.8717; 0.3747 0.8609 0.6216; 0.3588 0.8539 0.3719; 0.3928 0.8596 0.1189; 0.4418 0.5929 0.8290; 0.3347 0.6067 0.5880; 0.4313 0.5948 0.3326; 0.3267 0.5979 0.0837; 0.3682 0.3572 0.8762; 0.3895 0.3599 0.6270; 0.3697 0.3596 0.3784; 0.3851 0.3548 0.1274; 0.4336 0.0863 0.8165; 0.3113 0.0898 0.5727; 0.4329 0.0930 0.3229; 0.3220 0.0869 0.0650; 0.1146 0.8930 0.8820; 0.1246 0.8930 0.6299; 0.1092 0.8894 0.3807; 0.1442 0.8776 0.1379; 0.1729 0.6522 0.8308; 0.0623 0.6509 0.5890; 0.1697 0.6437 0.3404; 0.0700 0.6513 0.0804; 0.1158 0.3978 0.8713; 0.1466 0.3934 0.6209; 0.1189 0.3855 0.3679; 0.1374 0.3946 0.1212; 0.1831 0.1645 0.8173; 0.0628 0.1653 0.5630; 0.1866 0.1567 0.3182; 0.0735 0.1549 0.0702"}}, "notes_on_the_results": {"doubts": ["The polar phase's ions don't respond linearly to fields of ±1 MV/cm in r²SCAN+rVV10, so its linear values may hold only for much smaller ones."]}, "run_times": ["one phase's search with PET-MAD, and its r²SCAN+rVV10 relaxations in our DFT code, 6 runs (94 atoms): 990 to 5,888 s each on 4 vCPUs (AMD EPYC).", "one phase's r²SCAN+rVV10 relaxations in our DFT code as a clamped film, with starts and steps from PET-MAD, 3 runs (94 atoms): 233 to 403 s each on 8 vCPUs (AMD EPYC, Intel Xeon).", "r²SCAN+rVV10 relaxations and responses to fields and strains, for 2 phases, in our DFT code (94 atoms): 1,886 s on 16 vCPUs (AMD EPYC).", "the phases relaxed again in r²SCAN, in our DFT code, with steps from PET-MAD (94 atoms): 123 s on 8 vCPUs (AMD EPYC).", "r²SCAN relaxations and responses to fields and strains, for 2 phases, in our DFT code (94 atoms): 1,282 s on 16 vCPUs (Intel Xeon).", "the phases relaxed again in PBEsol, in our DFT code, with steps from PET-MAD (94 atoms): 197 s on 8 vCPUs (Intel Xeon).", "PBEsol relaxations and responses to fields and strains, for 2 phases, in our DFT code (94 atoms): 770 s on 16 vCPUs (AMD EPYC).", "the phases relaxed again in LDA, in our DFT code, with steps from PET-MAD (94 atoms): 74 s on 8 vCPUs (AMD EPYC).", "HSE06 single points in our DFT code, with a search for lower electronic states (94 atoms): 17 s on one H100."]}